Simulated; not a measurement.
{"material": "amorphous SiO₂/largely crystalline HfO₂ with an oxide layer of 75% Mo and 25% Gd", "family": "dipole layers between amorphous silica and largely crystalline hafnia", "design": {"dopant": "Mo", "codopant": "Gd", "share": 25}, "added_cations_1e14_per_cm2": {"Gd": 1.81, "Mo": 5.44}, "method": "Learned potentials made this structure. NEP89 quenched the two films, and PET-MAD relaxed them, and then, with every mass set to 25 u, melted the middle of the stack at 5000 K, held it at 3200 K for 4.5 ps, cooled it to 1400 K in 9 ps and then to 100 K, and relaxed it. r²SCAN in VASP at 420 eV (PAW, Γ point, dipole correction) then relaxed it for up to 12 steps, towards 0.12 eV/Å. Atoms tagged 0 stayed where the potentials put them, and those tagged 2 moved as one body. A threshold shift is the vacuum step of a blank, which is the same stack with a layer of HfO₂, less this stack's. The learned potential is poor for open 4f shells, so it melted Y in place of Gd, and only the DFT relaxation tells the two apart. There Gd is trivalent, with its 4f electrons held in the core, so their levels are left out of the gap. Our DFT code has no PAW file of Eu, Gd or Yb with 4f in the core, so VASP calculated these cells. The undoped ones are our DFT code's.", "check_against_measurements": "This method missed its check: for six elements, differences between mean shifts were 0.32 V off, where 0.25 was allowed and predicting no change gives 0.44. That supports a large change's direction, and not its size. The other quantities are unchecked. Measured with Gd alone, in other stacks: about −0.35 V from a cap of unknown dose, though +0.11 V without the gate's silicon overlayer (Caraveo-Frescas et al., Applied Physics Letters, 2012). No measured shift was compared for Mo.", "limits": "There is no silicon channel, gate metal or fixed charge, and the layer was put at the interface by hand. The potentials have no explicit long-range electrostatics. PET-MAD's energies favour large dipoles more than r²SCAN's do, so it probably exaggerates differences between layers. The slab's free faces can set its gap. The melt's height is fixed by an assumed volume for each oxide, which the added thickness mostly repeats.", "note": "This is one small glass. Its step scatters from glass to glass by 0.6 to 1.2 V, depending on the layer, so only the mean of many is a prediction. A state's shares are of its weight inside VASP's PAW spheres, and another division would give other shares.", "zero_of_the_shifts": "The blank only adds HfO₂ to HfO₂, which should shift nothing, yet its vacuum step lies 0.26 ± 0.05 V from that of the stack with no layer, for an unknown cause. So the zero of these shifts is unsure by about that much, and those from the blank were mostly more negative than the measured ones.", "threshold_shift_of_all_cells_V": {"mean": -0.372, "standard_error": 0.076, "cells": 127, "mean_from_the_stack_with_no_layer": -0.111}, "r2SCAN": {"vacuum_step_hafnia_less_silica_eV": -0.555, "slab_gap_eV": 2.041, "highest_filled_state_shares": {"O": 0.94, "Si": 0.0, "Hf": 0.04, "Mo": 0.0, "Gd": 0.01}, "lowest_empty_state_shares": {"O": 0.24, "Si": 0.0, "Hf": 0.05, "Mo": 0.71, "Gd": 0.0}, "threshold_shift_V": -0.219, "largest_force_left_eV_per_angstrom": 0.119, "dopants": {"Gd": {"effective_coordination_number": 5.43, "oxygen_bond_angstrom": 2.269, "share_of_its_oxygens_on_Si": 0.1, "share_of_its_oxygens_on_Hf": 0.6}, "Mo": {"effective_coordination_number": 4.2, "oxygen_bond_angstrom": 1.799, "share_of_its_oxygens_on_Si": 0.16, "share_of_its_oxygens_on_Hf": 0.52}}, "Si_O_Si_bridges": 45, "oxygens_on_one_Si": 6, "O_O_bonds": 0}, "structure_from_the_learned_potentials": {"cell_angstrom": [10.5, 10.5, 31.0], "elements": "O O O O O O Si O O O O Si O Si O O O O O O Si Si O O O Si O O Si Si O O Si O O O Si Si O O O Si O Si O Si O O O O O Si Si Si O O Si Si O Si O Si O Si O O O Si O O O Si O O O Hf O O O Hf Hf Hf O O O Hf Hf O O O O O O O O O O O Hf O O Hf O Hf O Hf O O Hf Hf O O Hf O O Hf Hf Hf O O O O O Hf Hf Hf O O O O O O Hf O O O Hf Hf O O Hf Hf O O Mo O Gd O O O Mo O O O O O Mo O Gd O Mo O O Mo O O O O O Mo O O O", "tags": "10001101011011010100010001101011110100110100101110011000110110110010001012112222121121221212222111111221211221212112211222212111121221121112221211111111111111111111111111111", "positions_angstrom": [[3.988, 4.029, 21.572], [0.661, 9.747, 8.464], [6.392, 0.08, 6.199], [7.056, 6.276, 8.089], [9.112, 1.497, 12.083], [6.578, 4.461, 9.967], [3.548, 4.322, 8.711], [0.671, 0.715, 13.289], [1.014, 5.761, 5.841], [2.301, 8.888, 10.774], [3.672, 9.324, 13.115], [2.032, 4.522, 6.14], [3.865, 7.04, 11.899], [6.5, 9.276, 10.226], [0.21, 8.219, 6.346], [8.572, 2.072, 9.725], [8.786, 9.761, 7.189], [3.651, 5.366, 9.923], [6.623, 9.384, 8.613], [3.448, 2.837, 9.358], [7.683, 5.137, 9.02], [3.943, 9.915, 14.617], [4.848, 4.446, 7.742], [6.923, 8.059, 6.264], [3.56, 4.6, 5.488], [10.249, 6.298, 9.818], [2.536, 3.452, 14.726], [0.083, 6.417, 8.252], [1.657, 10.027, 9.768], [8.781, 2.547, 8.213], [7.407, 8.054, 10.806], [2.495, 4.852, 12.3], [3.695, 8.621, 11.633], [2.65, 9.607, 15.663], [0.452, 0.403, 6.086], [0.895, 2.885, 11.648], [10.4, 6.648, 6.642], [6.131, 1.59, 6.766], [1.944, 4.433, 19.613], [7.73, 4.546, 12.42], [1.228, 3.154, 5.691], [0.988, 4.484, 11.884], [7.602, 1.926, 7.326], [0.953, 1.858, 6.652], [0.784, 5.265, 10.468], [5.069, 4.354, 6.135], [8.76, 5.727, 10.054], [4.983, 9.121, 10.762], [8.967, 0.957, 19.668], [2.431, 1.623, 7.262], [10.278, 2.245, 7.706], [0.239, 1.458, 11.865], [7.833, 1.53, 11.06], [3.51, 1.493, 8.454], [5.62, 2.829, 5.815], [5.017, 1.381, 7.92], [8.822, 5.312, 13.341], [6.488, 4.067, 11.548], [8.871, 6.285, 6.156], [3.777, 5.472, 11.544], [0.73, 0.507, 10.665], [7.275, 6.494, 6.497], [8.798, 0.162, 15.082], [8.782, 7.885, 11.643], [2.263, 4.556, 7.752], [8.531, 4.134, 8.081], [7.17, 0.102, 10.839], [10.399, 9.663, 7.018], [6.222, 5.468, 5.742], [3.064, 0.186, 9.263], [10.091, 7.692, 10.668], [7.186, 9.444, 7.078], [0.865, 4.839, 17.271], [3.984, 10.267, 25.5], [7.361, 9.152, 21.481], [9.26, 8.351, 21.487], [9.221, 2.621, 23.498], [7.481, 7.827, 25.454], [7.487, 10.27, 25.502], [5.732, 3.868, 25.082], [9.362, 2.314, 21.209], [7.483, 1.21, 23.977], [0.346, 6.664, 21.858], [7.656, 1.339, 21.873], [3.982, 2.574, 25.449], [5.727, 2.422, 17.985], [3.987, 6.455, 23.976], [9.234, 0.091, 23.688], [2.705, 7.043, 19.576], [3.981, 5.018, 25.508], [3.445, 5.437, 17.675], [2.227, 2.614, 23.497], [0.487, 5.014, 25.512], [9.229, 7.868, 23.496], [5.736, 0.092, 23.685], [0.224, 8.731, 14.621], [6.884, 0.482, 18.102], [3.421, 1.366, 21.778], [2.254, 3.139, 21.457], [0.773, 9.139, 21.226], [6.261, 5.778, 17.082], [5.736, 9.12, 25.074], [5.73, 2.618, 23.494], [5.833, 3.58, 21.057], [7.482, 5.019, 25.512], [2.195, 7.61, 21.429], [7.896, 3.953, 21.252], [0.477, 2.572, 25.452], [9.231, 3.869, 25.086], [7.111, 0.276, 20.208], [5.735, 5.339, 23.692], [4.003, 6.774, 21.929], [7.484, 6.458, 23.982], [0.561, 1.269, 21.863], [5.696, 6.782, 19.836], [2.238, 9.116, 25.075], [0.488, 6.452, 23.979], [9.48, 5.231, 20.79], [8.192, 5.772, 18.873], [2.243, 7.864, 23.49], [7.476, 2.576, 25.455], [3.991, 7.825, 25.448], [9.235, 5.342, 23.7], [0.917, 3.005, 18.272], [3.984, 1.206, 23.974], [2.12, 0.181, 20.831], [7.177, 8.4, 17.486], [9.15, 8.57, 19.416], [9.788, 3.53, 19.448], [0.492, 7.823, 25.446], [3.5, 9.192, 21.298], [2.235, 5.336, 23.689], [9.235, 9.121, 25.08], [9.433, 7.012, 16.831], [0.125, 10.039, 17.155], [0.485, 10.263, 25.505], [5.369, 8.204, 21.227], [5.436, 9.639, 17.491], [2.362, 9.864, 18.759], [2.232, 0.088, 23.686], [0.483, 1.204, 23.979], [2.233, 3.868, 25.082], [5.544, 9.499, 19.663], [5.736, 7.867, 23.49], [8.476, 7.414, 18.187], [10.346, 4.893, 12.922], [8.804, 0.976, 17.271], [5.476, 4.192, 19.158], [10.05, 2.61, 16.913], [4.685, 3.328, 16.405], [5.029, 6.16, 18.204], [2.135, 1.946, 16.957], [1.83, 1.918, 19.76], [7.432, 2.819, 17.142], [5.226, 9.446, 15.434], [0.287, 3.926, 21.708], [1.689, 5.899, 18.562], [8.198, 6.654, 21.551], [8.811, 4.488, 16.869], [6.608, 2.446, 11.568], [9.892, 9.992, 13.901], [8.668, 6.872, 12.87], [5.078, 4.651, 12.068], [3.352, 2.365, 15.712], [0.114, 6.341, 19.35], [5.828, 1.876, 20.054], [8.591, 5.02, 14.866], [1.503, 7.588, 17.323], [3.86, 1.044, 14.479], [1.702, 9.319, 17.218], [9.049, 9.314, 12.428], [4.503, 7.824, 17.686], [4.521, 0.904, 17.327]]}, "structure_after_r2SCAN": {"cell_angstrom": [10.5, 10.5, 31.0], "elements": "O O O O O O Si O O O O Si O Si O O O O O O Si Si O O O Si O O Si Si O O Si O O O Si Si O O O Si O Si O Si O O O O O Si Si Si O O Si Si O Si O Si O Si O O O Si O O O Si O O O Hf O O O Hf Hf Hf O O O Hf Hf O O O O O O O O O O O Hf O O Hf O Hf O Hf O O Hf Hf O O Hf O O Hf Hf Hf O O O O O Hf Hf Hf O O O O O O Hf O O O Hf Hf O O Hf Hf O O Mo O Gd O O O Mo O O O O O Mo O Gd O Mo O O Mo O O O O O Mo O O O", "tags": "10001101011011010100010001101011110100110100101110011000110110110010001012112222121121221212222111111221211221212112211222212111121221121112221211111111111111111111111111111", "positions_angstrom": [[3.926, 4.029, 21.407], [0.661, 9.747, 8.464], [6.392, 0.08, 6.199], [7.056, 6.276, 8.089], [9.178, 1.503, 12.077], [6.58, 4.436, 9.95], [3.548, 4.322, 8.711], [0.725, 0.704, 13.302], [1.014, 5.761, 5.841], [2.345, 8.835, 10.711], [3.662, 9.334, 13.036], [2.032, 4.522, 6.14], [3.971, 7.046, 11.858], [6.552, 9.276, 10.224], [0.21, 8.219, 6.346], [8.593, 2.081, 9.728], [8.786, 9.761, 7.189], [3.652, 5.381, 9.905], [6.623, 9.384, 8.613], [3.448, 2.837, 9.358], [7.683, 5.137, 9.02], [3.935, 9.961, 14.513], [4.848, 4.446, 7.742], [6.923, 8.059, 6.264], [3.56, 4.6, 5.488], [10.265, 6.256, 9.81], [2.601, 3.495, 14.52], [0.083, 6.417, 8.252], [1.672, 10.0, 9.758], [8.781, 2.547, 8.213], [7.47, 8.052, 10.779], [2.478, 4.95, 12.271], [3.74, 8.614, 11.579], [2.63, 9.664, 15.537], [0.452, 0.403, 6.086], [0.996, 2.858, 11.662], [10.4, 6.648, 6.642], [6.131, 1.59, 6.766], [2.099, 4.275, 19.341], [7.712, 4.59, 12.379], [1.228, 3.154, 5.691], [1.006, 4.466, 11.865], [7.602, 1.926, 7.326], [0.953, 1.858, 6.652], [0.767, 5.167, 10.412], [5.069, 4.354, 6.135], [8.757, 5.735, 10.05], [5.032, 9.134, 10.735], [8.869, 0.849, 19.57], [2.431, 1.623, 7.262], [10.278, 2.245, 7.706], [0.308, 1.444, 11.878], [7.884, 1.525, 11.07], [3.51, 1.493, 8.454], [5.62, 2.829, 5.815], [5.017, 1.381, 7.92], [8.826, 5.307, 13.31], [6.486, 4.046, 11.534], [8.871, 6.285, 6.156], [3.796, 5.485, 11.524], [0.765, 0.472, 10.681], [7.275, 6.494, 6.497], [8.743, 0.151, 14.963], [8.842, 7.875, 11.62], [2.263, 4.556, 7.752], [8.531, 4.134, 8.081], [7.235, 0.095, 10.836], [10.399, 9.663, 7.018], [6.222, 5.468, 5.742], [3.064, 0.186, 9.263], [10.159, 7.65, 10.662], [7.186, 9.444, 7.078], [0.858, 4.77, 17.1], [3.91, 10.3, 25.277], [7.28, 9.208, 21.292], [9.149, 8.384, 21.283], [9.146, 2.654, 23.276], [7.406, 7.86, 25.232], [7.412, 10.303, 25.28], [5.657, 3.901, 24.86], [9.307, 2.332, 21.002], [7.409, 1.243, 23.755], [0.247, 6.691, 21.674], [7.538, 1.439, 21.691], [3.908, 2.608, 25.227], [5.69, 2.538, 17.85], [3.912, 6.488, 23.754], [9.159, 0.124, 23.466], [2.823, 6.949, 19.403], [3.907, 5.051, 25.285], [3.556, 5.474, 17.441], [2.152, 2.647, 23.274], [0.412, 5.047, 25.29], [9.154, 7.901, 23.274], [5.661, 0.125, 23.462], [0.228, 8.726, 14.637], [6.725, 0.631, 18.036], [3.346, 1.359, 21.585], [2.204, 3.115, 21.238], [0.684, 9.111, 20.965], [6.518, 6.152, 17.12], [5.662, 9.153, 24.852], [5.655, 2.651, 23.272], [5.786, 3.64, 20.958], [7.407, 5.052, 25.289], [2.101, 7.568, 21.189], [7.869, 3.964, 21.074], [0.402, 2.605, 25.23], [9.156, 3.902, 24.864], [6.957, 0.364, 20.091], [5.661, 5.372, 23.47], [3.935, 6.805, 21.728], [7.409, 6.491, 23.76], [0.491, 1.284, 21.664], [5.74, 6.917, 19.705], [2.163, 9.15, 24.852], [0.413, 6.485, 23.757], [9.387, 5.271, 20.616], [8.318, 5.699, 18.794], [2.168, 7.897, 23.268], [7.402, 2.609, 25.232], [3.916, 7.858, 25.225], [9.161, 5.375, 23.477], [0.921, 2.927, 18.087], [3.909, 1.239, 23.752], [2.036, 0.154, 20.674], [7.16, 8.728, 17.306], [9.027, 8.273, 19.237], [9.758, 3.451, 19.243], [0.418, 7.856, 25.224], [3.38, 9.17, 21.124], [2.161, 5.369, 23.467], [9.16, 9.154, 24.857], [9.268, 7.032, 16.656], [0.108, 9.984, 17.094], [0.41, 10.296, 25.283], [5.262, 8.278, 21.102], [5.34, 9.759, 17.395], [2.394, 9.796, 18.577], [2.157, 0.121, 23.464], [0.408, 1.237, 23.757], [2.158, 3.901, 24.86], [5.4, 9.595, 19.546], [5.662, 7.9, 23.268], [8.18, 7.353, 17.925], [10.331, 4.844, 12.871], [8.722, 0.873, 17.184], [5.476, 4.34, 19.013], [10.047, 2.469, 16.768], [4.766, 3.435, 16.201], [5.054, 6.255, 18.12], [2.164, 2.042, 16.734], [1.76, 1.817, 19.555], [7.419, 2.851, 17.07], [5.202, 9.488, 15.352], [0.26, 3.934, 21.445], [1.774, 5.798, 18.368], [8.096, 6.671, 21.419], [8.902, 4.428, 16.835], [6.657, 2.431, 11.59], [9.922, 9.986, 13.87], [8.73, 6.875, 12.853], [5.057, 4.598, 12.031], [3.431, 2.439, 15.536], [0.313, 6.208, 19.276], [5.7, 1.997, 19.914], [8.571, 5.006, 14.823], [1.514, 7.503, 17.15], [3.907, 1.084, 14.324], [1.682, 9.247, 17.064], [9.14, 9.311, 12.37], [4.502, 7.886, 17.558], [4.479, 1.05, 17.126]]}, "run_times": ["melt and quench of 2 cells with the learned potential PET-MAD, 64 runs (173 atoms): 2,677 to 6,083 s each on 4 vCPUs (AMD EPYC, Intel Xeon).", "r²SCAN relaxation in VASP, 128 runs (173 atoms): 1,698 to 10,120 s each on 16 vCPUs (AMD EPYC, Intel Xeon).", "HSE06 single point in VASP, 4 runs (173 atoms): 1,449 to 2,208 s each on 16 vCPUs (AMD EPYC, Intel Xeon)."]}